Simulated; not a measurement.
{"formula": "BaMg2PtAg", "space_group": "I4mm", "property": "surface energy and work function", "of": {"face": "(1 1 0)", "termination": "half a plane of Mg, with BaPtAg at 1.58 Å beneath it as cut"}, "method": {"name": "r²SCAN on a slab", "program": "dft", "known_error": "In our r²SCAN tests, work functions were 0.2 eV too low on average and up to 0.7 (37 faces of 16 crystals), and five elements' mean surface energies within 21% of measurement; compounds' are untested."}, "notes": ["The surface stress is rough: in our test on one face of a metal, it went from 0.8 to 1.9 N/m with the mesh and the thickness.", "The cut leaves half of one plane on each side, and a face that ends in a whole plane can have very different values.", "The cut breaks 10.3 Ba–Mg (3.67 to 3.94 Å), 5.1 Ba–Ag (3.46 Å), 5.1 Ba–Pt (3.46 Å), 5.1 Mg–Ag (2.88 Å), 5.1 Mg–Mg (3.15 Å) and 5.1 Mg–Pt (2.69 Å) bonds per nm², for the two new faces together.", "The slab is bare and stoichiometric. A learned potential (PET-OMat) chose its cut and starting positions, from which r²SCAN relaxed it. A reconstruction may have been missed, and no other thickness was tried.", "The values leave out spin–orbit coupling."], "values": {"surface_energy_J_per_m2": 0.77, "work_function_eV": 3.18, "tensile_surface_stress_averaged_over_directions_N_per_m": 0.6, "outer_atoms_move_out_from_slab_middle_A": {"Mg": -0.11}}, "structure": {"cell": {"a": 4.459, "c": 12.334}, "sites": [["Ba", "2a", 0, 0, 0], ["Mg", "4b", 0, 0.5, 0.2365], ["Pt", "2a", 0, 0, 0.6146], ["Ag", "2a", 0, 0, 0.3843]], "relaxed_in": "r²SCAN", "starting_structure": "a calculated one from the Open Quantum Materials Database", "slab": {"atoms": 50, "thickness_A": 15.8, "surface_cell": {"a": 6.31, "b": 12.33, "gamma": 90.0}}}, "ground_state": {"method": "r²SCAN", "program": "dft", "energy_above_hull_meV_per_atom": 45, "magnetic_order": "none"}, "notes_on_the_results": {"notes": ["Another cut of this face gives 0.79 J/m², as the mean of its two sides."]}, "run_times": {"this_property": ["The learned potential PET-OMat, first guess at the structure, which DFT may not use (5 atoms): 11 s on 4 vCPUs (AMD EPYC).", "The learned potential PET-OMat, screening and relaxations of candidate slabs, 4 runs (at most 112 atoms): from 30 s (1 face) to 98 s (12 faces) on 16 vCPUs (AMD EPYC), summing to 3.7 min.", "r²SCAN relaxation in a fixed cell, 6 runs (cell with vacuum, 4 steps): from 21 s (15 atoms, 81 k-points) to 3.4 min (40 atoms, 30 k-points) on 16 vCPUs (Intel Xeon), summing to 9.1 min.", "r²SCAN single point, 9 runs: from 25 s (15 atoms, 169 k-points, cell with vacuum) to 2.1 min (50 atoms, 45 k-points, cell with vacuum) on 16 vCPUs (Intel Xeon), summing to 11 min.", "r²SCAN single point, 3 runs (5 atoms): from 99 s (1,701 k-points) to 4.2 min (1,664 k-points) on 4 vCPUs (Intel Xeon), summing to 8.5 min.", "Together these used 7.0 vCPU-hours.", "These runs were for 6 cuts of its faces together."]}}